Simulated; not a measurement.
{"formula": "CsCuCl2F", "space_group": "I4/mmm", "property": "relaxed structure and formation energy", "method": {"name": "r²SCAN+U+rVV10 (U = 3 eV on Cu)", "program": "dft", "known_error": "On oxides, oxysalts and halides of mono- and divalent Cu in our tests, each left out of the fit of its elements' energies, it missed measured formation enthalpies by 0.02 eV per atom on average. Its competing phases and elements may have used any of our builds. Put on one zero, their energies agreed within 0.13 meV per atom in nine of ten, but about one magnetic run in fifty ended in another state."}, "notes": ["A learned potential took the relaxation's first steps, and DFT finished it. No distortion of lower symmetry was looked for, except any that an order of spins or orbitals brings, so the crystal may be unstable against one.", "The hull is built from a list of measured and predicted phases of these elements, in the same method. Most of those were relaxed by a learned potential and then loosely by DFT, which in a few left the potential's cell as it was.", "The energies of the metals with a U, and of O₂, F₂ and Cl₂, each have a shift that is fitted to measured formation enthalpies.", "A label such as Cu1 counts that element's sites, in the structure's order.", "The formation energy is relative to bcc Cs, Cu's fitted energy, Cl₂'s fitted energy and F₂'s fitted energy.", "Our list of phases has no other structure of this formula, so none was compared.", "Its gap is called direct or indirect in the zone of the magnetic cell, which is twice as large as the crystal's primitive cell and folds its bands.", "In our tests on five chlorides and bromides, the gap in r²SCAN with a U was up to 1.5 eV too narrow. We have tested no fluoride, whose gap may be several eV too narrow.", "r²SCAN+U+rVV10 can choose the wrong magnetic order, or give one to a crystal that really has none."], "caution": "Some of these results are doubtful; see the notes after them.", "structure": {"cell": {"a": 6.854, "c": 9.889}, "sites": [["Cs", "4d", 0, 0.5, 0.25], ["Cu", "2a", 0, 0, 0], ["Cu", "2b", 0, 0, 0.5], ["Cl", "8h", 0.2342, 0.2342, 0], ["F", "4e", 0, 0, 0.316]], "relaxed_in": "r²SCAN+U+rVV10 (U = 3 eV on Cu)", "before_relaxation": {"source": "a calculated one, made by putting other elements into a structure from the Materials Project or the Crystallography Open Database and relaxing it with the learned potential PET-OMat", "space_group": "I4/mmm", "cell": {"a": 6.898, "c": 10.647}, "sites": [["Cs", "4d", 0, 0.5, 0.25], ["Cu", "2a", 0, 0, 0], ["Cu", "2b", 0, 0, 0.5], ["Cl", "8h", 0.2316, 0.2316, 0], ["F", "4e", 0, 0, 0.3271]]}}, "values": {"formation_energy_eV_per_atom": -1.686, "energy_above_hull_meV_per_atom": 66, "band_gap_eV": 0.7, "gap_is_direct": false, "least_direct_gap_eV": 0.89, "density_g_per_cm3": 4.09, "volume_Å3_per_atom": 23.22, "magnetic_order": "antiferromagnetic", "kind_of_order_is_decided_in_this_method": true, "net_moment_μB_per_formula_unit": 0.0, "dimensions_of_bonding": 3, "is_polar": false, "nearest_neighbours_Å": {"Cu–F": 1.82, "Cu–Cl": 2.27, "Cs–Cl": 3.47}, "neighbours": {"Cs": "8 Cl at 3.47 Å and 4 F at 3.49 Å [distorted CsCl₈F₄ cuboctahedron]", "Cu1": "4 Cl at 2.27 Å [CuCl₄ square]", "Cu2": "2 F at 1.82 Å (180° apart) and 4 Cl at 2.58 Å [CuF₂Cl₄ octahedron]", "Cl": "2 Cu at 2.27 and 2.58 Å (180° apart) and 4 Cs at 3.47 Å", "F": "1 Cu at 1.82 Å and 4 Cs at 3.49 Å"}, "lowest_mixture_of_other_formulas": [{"formula": "CsCuCl3", "space_group": "P6_122", "share_of_atoms": 0.667, "formation_energy_eV_per_atom": -1.427, "structure_is_from": "the Materials Project"}, {"formula": "CsCuF3", "space_group": "I4/mcm", "share_of_atoms": 0.333, "formation_energy_eV_per_atom": -2.401, "structure_is_by_analogy": true}], "energy_above_that_mixture_meV_per_atom": 66}, "notes_on_the_results": {"notes": ["Through its 4 Cl, Cu1 shares corners with 4 Cu (Cu–Cl–Cu 180°). Through its 4 Cl and 2 F, Cu2 shares corners with 4 Cu (Cu–Cl–Cu 180°). That count leaves out Cs.", "Occupations of the d shells' natural orbitals, out of 1 for each spin, with U = 3 eV on Cu: Cu1, majority 1.00 × 3, 0.99 × 2 and minority 1.00 × 3, 0.99, 0.50; Cu2, majority 1.00 × 3, 0.99, 0.97 and minority 1.00 × 3, 0.99, 0.30.", "The electrons with a U may settle in several states, and this is the lowest that a search found in this cell."]}, "run_times": {"relaxation_and_ground_state": ["r²SCAN+U+rVV10 single point, 19 runs: from 9 s (10 atoms, 75 k-points, light settings) to 42 s (20 atoms, 36 k-points, spin-polarised, light settings) on 4 vCPUs (Intel Xeon), summing to 8.0 min.", "r²SCAN+U+rVV10 single point, 6 runs (spin-polarised): from 6 s (20 atoms, 54 k-points, light settings) to 25 s (20 atoms, 64 k-points, light settings) on 16 vCPUs, summing to 88 s.", "r²SCAN+U+rVV10 search for the lowest filling of the orbitals, 2 runs (spin-polarised, light settings): 50 s (20 atoms, 8 k-points) and 51 s (10 atoms, 16 k-points) on 4 vCPUs (Intel Xeon).", "r²SCAN+U+rVV10 relaxation, 5 runs (spin-polarised): from 10 s (20 atoms, 36 k-points, 6 steps) to 33 s (10 atoms, 200 k-points, 7 steps) on 16 vCPUs, summing to 93 s.", "r²SCAN+U+rVV10 single point with band energies, 2 runs (20 atoms, 100 k-points, spin-polarised): 25 s (bands at 7 k-points) and 39 s (bands at 39 k-points) on 16 vCPUs (Intel Xeon).", "Together these used 1.7 vCPU-hours."]}}